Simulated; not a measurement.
{"formula": "HfZr3Se8", "space_group": "R-3m", "property": "electronic permittivity and Born charges", "method": {"name": "HSE06 perturbation theory, with the ions held, on the structure from r²SCAN+rVV10", "program": "dft", "known_error": "In our tests of HSE06 on 19 crystals without moments, the electronic permittivity was typically 2% from the measured one, and at worst 35% too low."}, "notes": ["The indices and the reflectance, at normal incidence, hold well below the gap and above the vibrations, and the polarisability is by Clausius and Mossotti's relation. A single permittivity is a mean over directions, and the single index and the reflectance follow from the mean electronic permittivity. The principal indices are listed lowest first, and the birefringence is their spread.", "Tensors have x along a and y in the plane of a and b, and a Born tensor is that of the atom at its site's listed position, with a row for each direction of the field. An element's sites are numbered in the structure's order.", "The structure's stability wasn't tested in HSE06.", "The values leave out spin–orbit coupling.", "The remaining notes are on the crystal's structure and ground state.", "With spin–orbit coupling a gap in r²SCAN+rVV10 is usually too narrow, so it needn't be nearer the real one than the gap without."], "caution": "Some of these results are doubtful; see the notes after them.", "structure": {"cell": {"a": 7.564, "c": 19.052}, "sites": [["Hf", "3a", 0, 0, 0], ["Zr", "9e", 0.5, 0, 0], ["Se", "6c", 0, 0, 0.251], ["Se", "18h", 0.1653, 0.8347, 0.082]], "relaxed_in": "r²SCAN+rVV10", "starting_structure": "a calculated one from the Alexandria database"}, "values": {"electronic_permittivity": 8.87, "refractive_index": 2.98, "principal_refractive_indices": [2.282, 3.271, 3.271], "birefringence": 0.989, "reflectance_below_the_gap": 0.247, "electronic_polarisability_Å3_per_formula_unit": 54.4, "electronic_permittivity_tensor": [[10.7, 0, 0], [0, 10.7, 0], [0, 0, 5.21]], "born_charges_e": [{"site": "Hf", "mean": 4.97, "tensor": [[6.62, 0, 0], [0, 6.62, 0], [0, 0, 1.67]]}, {"site": "Zr", "mean": 5.29, "tensor": [[6.97, 0, 0], [0, 7.07, -0.04], [0, -0.02, 1.82]]}, {"site": "Se1", "mean": -2.65, "tensor": [[-3.51, 0, 0], [0, -3.51, 0], [0, 0, -0.91]]}, {"site": "Se2", "mean": -2.59, "tensor": [[-3.41, -0.05, 0.01], [-0.05, -3.47, 0], [0.02, -0.01, -0.89]]}]}, "ground_state": {"method": "r²SCAN+rVV10", "program": "dft", "energy_above_hull_meV_per_atom": 10, "magnetic_order": "none"}, "notes_on_the_results": {"notes": ["The DFT code puts the error of ε∞ from its k-points at 0.29, or 3.3% of its mean, which is within the 5% that we allow.", "Where the gap without exact exchange is narrow or closed, as it is here, HSE06's electronic permittivity can be far off.", "The remaining notes are on the crystal's structure and ground state.", "The crystal's relaxation began in space group C2/m with 12 atoms in the primitive cell, and ended within 0.03 Å of the higher symmetry of space group R-3m.", "At its size, the gap in r²SCAN+rVV10 is typically 20 to 40% too narrow, by our tests, and can be under half the real one."]}, "run_times": {"this_property": ["HSE06 single point (12 atoms, 3×3×3 k-mesh): 26 s on 16 vCPUs (Intel Xeon).", "HSE06 DFPT permittivity and Born charges with their ground state (12 atoms, 3×3×3 k-mesh, 6×6×6 k-mesh for the field's response in a reduced basis, 2×2×2 k-mesh for the exact exchange in that response): 28 min on 32 vCPUs (Intel Xeon).", "Together these used 15 vCPU-hours."]}}